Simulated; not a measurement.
{"formula": "Na(H3PO4)(HSO4)", "space_group": "P2_1", "property": "electric field gradients and quadrupole couplings", "method": {"name": "r²SCAN+rVV10", "program": "dft", "known_error": "In our tests on 74 crystals, 83 quadrupole couplings of various elements lay typically 10% from the measured ones, and within 25% four times in five, though small ones can be far off."}, "notes": ["The gradients are for atoms at rest. Vzz is the tensor's principal value of largest size. A coupling is the size of eQVzz/h, for the isotope's tabulated quadrupole moment Q (Stone, IAEA, INDC(NDS)-0833, 2021). A site's number counts its element's sites in the structure's order.", "Our tests had no ²H. Where water or a CH₃, NH₃ or NH₄ group turns, a measured coupling is an average, and can be far smaller.", "The remaining notes are on the crystal's structure and ground state.", "The gap in r²SCAN+rVV10 is typically 20 to 30% too narrow, by our tests."], "caution": "Some of these results are doubtful; see the notes after them.", "structure": {"cell": {"a": 5.416, "b": 6.71, "c": 8.483, "beta": 96.43}, "sites": [["Na", "2a", 0.0133, 0, 0.4461], ["H", "2a", 0.0884, 0.6398, 0.927], ["H", "2a", 0.1552, 0.5504, 0.2476], ["H", "2a", 0.4325, 0.0427, 0.868], ["H", "2a", 0.4556, 0.516, 0.7761], ["P", "2a", 0.1235, 0.251, 0.8803], ["S", "2a", 0.4588, 0.2676, 0.3613], ["O", "2a", 0.0105, 0.6374, 0.2664], ["O", "2a", 0.0466, 0.7643, 0.9853], ["O", "2a", 0.1799, 0.4596, 0.8286], ["O", "2a", 0.2862, 0.2766, 0.4802], ["O", "2a", 0.2798, 0.7684, 0.5791], ["O", "2a", 0.3622, 0.1361, 0.9429], ["O", "2a", 0.3999, 0.0609, 0.2801], ["O", "2a", 0.3999, 0.4234, 0.2396]], "relaxed_in": "r²SCAN+rVV10", "starting_structure": "a calculated one from the Materials Project"}, "values": {"sites": {"Na": {"Vzz_1e21_V_per_m2": 0.81, "asymmetry": 0.35, "Vzz_axis": "at 88° to its shortest bond (to O)", "isotope": "23Na", "quadrupole_coupling_size_MHz": 2.02, "highest_NQR_line_MHz": 1.03}, "H1": {"Vzz_1e21_V_per_m2": 2.5, "asymmetry": 0.12, "isotope": "2H", "quadrupole_coupling_size_MHz": 0.173, "highest_NQR_line_MHz": 0.135}, "H2": {"Vzz_1e21_V_per_m2": 2.66, "asymmetry": 0.15, "isotope": "2H", "quadrupole_coupling_size_MHz": 0.184, "highest_NQR_line_MHz": 0.144}, "H3": {"Vzz_1e21_V_per_m2": 2.84, "asymmetry": 0.11, "isotope": "2H", "quadrupole_coupling_size_MHz": 0.196, "highest_NQR_line_MHz": 0.152}, "H4": {"Vzz_1e21_V_per_m2": 2.59, "asymmetry": 0.2, "isotope": "2H", "quadrupole_coupling_size_MHz": 0.179, "highest_NQR_line_MHz": 0.143}, "P": {"Vzz_1e21_V_per_m2": -3.23, "asymmetry": 0.67}, "S": {"Vzz_1e21_V_per_m2": 4.62, "asymmetry": 0.58, "isotope": "33S", "quadrupole_coupling_size_MHz": 7.75, "highest_NQR_line_MHz": 4.09}, "O1": {"Vzz_1e21_V_per_m2": 12.0, "asymmetry": 0.78, "isotope": "17O", "quadrupole_coupling_size_MHz": 7.44, "highest_NQR_line_MHz": 2.04}, "O2": {"Vzz_1e21_V_per_m2": 12.1, "asymmetry": 0.67, "isotope": "17O", "quadrupole_coupling_size_MHz": 7.49, "highest_NQR_line_MHz": 2.09}, "O3": {"Vzz_1e21_V_per_m2": 8.26, "asymmetry": 0.38, "isotope": "17O", "quadrupole_coupling_size_MHz": 5.11, "highest_NQR_line_MHz": 1.49}, "O4": {"Vzz_1e21_V_per_m2": 12.9, "asymmetry": 0.1, "isotope": "17O", "quadrupole_coupling_size_MHz": 8.01, "highest_NQR_line_MHz": 2.4}, "O5": {"Vzz_1e21_V_per_m2": 12.9, "asymmetry": 0.13, "isotope": "17O", "quadrupole_coupling_size_MHz": 7.98, "highest_NQR_line_MHz": 2.39}, "O6": {"Vzz_1e21_V_per_m2": 12.2, "asymmetry": 0.7, "isotope": "17O", "quadrupole_coupling_size_MHz": 7.53, "highest_NQR_line_MHz": 2.09}, "O7": {"Vzz_1e21_V_per_m2": 14.8, "asymmetry": 0.95, "isotope": "17O", "quadrupole_coupling_size_MHz": 9.14, "highest_NQR_line_MHz": 2.44}, "O8": {"Vzz_1e21_V_per_m2": 13.7, "asymmetry": 0.17, "isotope": "17O", "quadrupole_coupling_size_MHz": 8.46, "highest_NQR_line_MHz": 2.52}}}, "ground_state": {"method": "r²SCAN+rVV10", "program": "dft", "energy_above_hull_meV_per_atom": 0, "magnetic_order": "none"}, "notes_on_the_results": {"notes": ["Where the asymmetry is near 1, Vzz's sign and axis say little."]}, "run_times": {"this_property": ["r²SCAN+rVV10 single point with electric field gradients (30 atoms, 126 k-points): 17 s on 16 vCPUs (AMD EPYC)."]}}